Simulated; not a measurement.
{"material": "amorphous SiO₂/largely crystalline HfO₂ with an oxide layer of 50% Al and 50% Zr", "family": "dipole layers between amorphous silica and largely crystalline hafnia", "design": {"dopant": "Al", "codopant": "Zr", "share": 50}, "added_cations_1e14_per_cm2": {"Al": 3.63, "Zr": 3.63}, "method": "Learned potentials made this structure. NEP89 quenched the two films, and PET-MAD relaxed them, and then, with every mass set to 25 u, melted the middle of the stack at 5000 K, held it at 3200 K for 4.5 ps, cooled it to 1400 K in 9 ps and then to 100 K, and relaxed it. r²SCAN at 500 eV (PAW, Γ point, dipole correction) then relaxed it for up to 12 steps, towards 0.12 eV/Å. Atoms tagged 0 stayed where the potentials put them, and those tagged 2 moved as one body. The undoped stacks' and crystalline oxides' values were calculated beforehand in the DFT code, with the same PAW files. A threshold shift is the vacuum step of a blank, which is the same stack with a layer of HfO₂, less this stack's.", "check_against_measurements": "This method missed its check: for six elements, differences between mean shifts were 0.32 V off, where 0.25 was allowed and predicting no change gives 0.44. That supports a large change's direction, and not its size. The other quantities are unchecked. Measured with Al alone, in other stacks: +40 mV for each 10¹⁴/cm² (Suarez-Segovia et al., IEEE Electron Device Letters), and +0.12 V for 0.56 nm of its oxide (Zheng et al., IEEE Transactions on Electron Devices, 2022). No measured shift was compared for Zr.", "limits": "There is no silicon channel, gate metal or fixed charge, and the layer was put at the interface by hand. The potentials have no explicit long-range electrostatics. PET-MAD's energies favour large dipoles more than r²SCAN's do, so it probably exaggerates differences between layers. The slab's free faces can set its gap. The melt's height is fixed by an assumed volume for each oxide, which the added thickness mostly repeats.", "note": "This is one small glass. Its step scatters from glass to glass by 0.6 to 1.2 V, depending on the layer, so only the mean of many is a prediction. A state's shares are as the DFT code divides it among the atoms, and another division would give other shares.", "zero_of_the_shifts": "The blank only adds HfO₂ to HfO₂, which should shift nothing, yet its vacuum step lies 0.26 ± 0.05 V from that of the stack with no layer, for an unknown cause. So the zero of these shifts is unsure by about that much, and those from the blank were mostly more negative than the measured ones.", "threshold_shift_of_all_cells_V": {"mean": 0.092, "standard_error": 0.076, "cells": 128, "mean_from_the_stack_with_no_layer": 0.357}, "r2SCAN": {"vacuum_step_hafnia_less_silica_eV": -2.795, "slab_gap_eV": 3.582, "highest_filled_state_shares": {"O": 0.96, "Si": 0.04, "Hf": 0.0, "Al": 0.0, "Zr": 0.0}, "lowest_empty_state_shares": {"O": 0.39, "Si": 0.0, "Hf": 0.61, "Al": 0.0, "Zr": 0.0}, "threshold_shift_V": 1.827, "largest_force_left_eV_per_angstrom": 0.076, "dopants": {"Al": {"effective_coordination_number": 4.06, "oxygen_bond_angstrom": 1.793, "share_of_its_oxygens_on_Si": 0.62, "share_of_its_oxygens_on_Hf": 0.23}, "Zr": {"effective_coordination_number": 5.47, "oxygen_bond_angstrom": 2.094, "share_of_its_oxygens_on_Si": 0.26, "share_of_its_oxygens_on_Hf": 0.63}}, "Si_O_Si_bridges": 42, "oxygens_on_one_Si": 12, "O_O_bonds": 0}, "structure_from_the_learned_potentials": {"cell_angstrom": [10.5, 10.5, 29.0], "elements": "O O O Si O O Si O O Si Si Si O O Si Si O Si O Si O Si Si Si O O Si O Si O O O Si Si O O Si O O Si O O Si O O O O O O O O O O Si O Si Si O O Si O O O O O O O O Si O O O O Hf Hf O O O O O O O O Hf Hf O O Hf O O O Hf O O O O Hf Hf O O O O Hf O Hf O O O Hf O Hf Hf O O O O O Hf Hf Hf O O O Hf Hf O O Hf O Hf O O O Hf O Hf O O O O Hf O Hf O Al Al O Zr Zr Al Zr O Al O O O Zr O O O O O O O O O", "tags": "0110111100111100010000100000110111010111101111010000110011100111100010102121122122212112121111111122221112222122121112211221221112222211211222111111111111111111111111", "positions_angstrom": [[9.99, 1.163, 5.427], [5.581, 3.8, 18.477], [3.104, 3.152, 12.931], [6.334, 0.602, 7.216], [10.289, 8.443, 9.386], [10.248, 5.112, 12.053], [9.372, 5.418, 13.367], [8.263, 8.473, 13.165], [8.33, 4.993, 7.919], [7.31, 4.896, 9.183], [10.158, 1.865, 9.353], [4.785, 8.5, 10.026], [8.562, 9.994, 10.641], [0.145, 3.04, 10.358], [10.016, 8.405, 7.807], [2.273, 7.023, 7.037], [2.165, 5.665, 6.138], [5.46, 6.221, 11.303], [5.89, 4.426, 8.503], [10.462, 2.546, 6.216], [2.137, 4.033, 8.208], [7.879, 7.685, 5.993], [3.247, 4.65, 12.223], [8.198, 4.75, 6.302], [9.816, 9.944, 7.306], [5.176, 10.099, 6.664], [4.969, 8.501, 6.886], [7.59, 0.715, 6.198], [3.182, 4.726, 16.073], [6.624, 6.038, 10.174], [8.616, 7.689, 7.431], [2.711, 5.795, 13.215], [10.004, 4.518, 10.554], [7.23, 7.273, 13.368], [2.608, 6.528, 8.562], [8.413, 4.371, 10.27], [9.007, 10.452, 5.981], [4.249, 7.113, 10.652], [2.531, 4.742, 10.752], [7.594, 0.572, 9.977], [4.079, 9.895, 10.59], [3.49, 7.952, 6.442], [3.172, 2.275, 14.304], [5.83, 7.129, 12.605], [8.526, 1.813, 9.51], [6.387, 0.955, 11.025], [8.546, 9.016, 5.23], [8.258, 9.028, 16.393], [6.987, 0.029, 8.581], [0.841, 7.789, 7.086], [8.214, 6.169, 5.459], [1.482, 3.083, 5.855], [2.366, 0.802, 14.223], [5.465, 10.191, 11.509], [6.249, 7.796, 6.148], [5.566, 3.624, 7.104], [1.954, 5.216, 9.321], [6.192, 8.892, 10.791], [0.329, 0.486, 9.869], [2.477, 4.132, 6.623], [10.492, 2.224, 7.798], [4.831, 4.835, 11.851], [5.186, 10.108, 13.088], [0.162, 9.142, 11.899], [1.343, 8.359, 14.033], [5.664, 2.043, 7.416], [4.088, 3.887, 6.476], [4.992, 8.235, 8.475], [10.132, 9.632, 10.494], [6.736, 4.058, 6.055], [0.352, 5.478, 9.546], [9.41, 3.754, 5.872], [3.714, 0.44, 21.757], [9.098, 0.277, 19.698], [2.302, 5.697, 22.242], [3.022, 4.57, 17.719], [5.497, 7.159, 17.477], [8.923, 2.198, 23.721], [8.925, 9.194, 23.722], [2.572, 5.684, 20.084], [1.187, 0.447, 21.956], [6.438, 3.948, 21.957], [0.865, 9.198, 23.768], [6.692, 5.553, 18.414], [10.219, 0.446, 23.349], [2.042, 9.596, 16.313], [3.977, 7.925, 14.917], [2.303, 9.197, 22.242], [8.247, 3.831, 18.283], [8.924, 5.698, 23.724], [2.337, 0.551, 18.321], [9.531, 4.052, 19.776], [7.871, 7.343, 18.204], [7.802, 9.143, 20.107], [7.892, 5.63, 20.115], [2.588, 9.166, 20.078], [3.892, 7.458, 19.615], [6.828, 2.183, 18.273], [8.966, 7.441, 21.764], [3.673, 9.195, 23.715], [8.967, 0.442, 21.765], [0.864, 2.198, 23.769], [1.378, 9.166, 18.164], [5.05, 9.124, 19.334], [1.177, 5.856, 17.94], [6.439, 0.449, 21.956], [3.713, 3.944, 21.758], [1.185, 3.947, 21.954], [4.966, 7.447, 23.343], [10.418, 5.905, 19.682], [7.554, 9.198, 22.249], [2.301, 2.198, 22.241], [5.197, 1.186, 18.61], [6.112, 2.197, 23.77], [4.618, 5.238, 15.618], [7.712, 2.039, 20.112], [10.285, 2.0, 19.724], [4.966, 0.446, 23.342], [10.219, 3.946, 23.348], [0.957, 1.992, 18.089], [2.9, 2.342, 20.033], [1.188, 7.446, 21.955], [6.44, 7.448, 21.958], [3.837, 4.16, 19.59], [4.966, 3.947, 23.342], [6.113, 5.696, 23.77], [10.412, 9.19, 19.846], [6.554, 9.028, 17.923], [5.586, 9.793, 16.386], [7.553, 2.198, 22.248], [3.671, 2.195, 23.712], [3.673, 5.698, 23.713], [0.866, 5.696, 23.768], [10.218, 7.446, 23.347], [10.336, 2.235, 16.437], [9.248, 7.547, 19.686], [3.715, 7.443, 21.757], [5.125, 5.861, 19.774], [10.448, 7.674, 17.698], [8.964, 3.945, 21.765], [7.554, 5.698, 22.25], [6.113, 9.199, 23.769], [3.792, 0.408, 19.662], [10.082, 5.397, 16.735], [2.476, 7.046, 14.41], [5.227, 6.894, 15.688], [7.689, 2.065, 16.322], [8.94, 3.778, 16.163], [4.39, 10.142, 14.893], [1.329, 9.972, 14.783], [8.983, 0.39, 16.252], [2.525, 7.456, 18.156], [10.028, 8.566, 13.414], [7.878, 5.824, 12.953], [10.07, 10.1, 14.667], [4.568, 1.669, 14.849], [8.81, 7.021, 16.224], [9.319, 4.1, 14.285], [7.755, 0.292, 18.132], [10.298, 0.168, 17.832], [7.55, 5.391, 16.476], [0.717, 3.919, 18.545], [2.631, 3.296, 15.494], [2.088, 5.95, 15.866], [9.831, 6.749, 14.291], [6.826, 7.262, 14.971]]}, "structure_after_r2SCAN": {"cell_angstrom": [10.5, 10.5, 29.0], "elements": "O O O Si O O Si O O Si Si Si O O Si Si O Si O Si O Si Si Si O O Si O Si O O O Si Si O O Si O O Si O O Si O O O O O O O O O O Si O Si Si O O Si O O O O O O O O Si O O O O Hf Hf O O O O O O O O Hf Hf O O Hf O O O Hf O O O O Hf Hf O O O O Hf O Hf O O O Hf O Hf Hf O O O O O Hf Hf Hf O O O Hf Hf O O Hf O Hf O O O Hf O Hf O O O O Hf O Hf O Al Al O Zr Zr Al Zr O Al O O O Zr O O O O O O O O O", "tags": "0110111100111100010000100000110111010111101111010000110011100111100010102121122122212112121111111122221112222122121112211221221112222211211222111111111111111111111111", "positions_angstrom": [[9.99, 1.163, 5.427], [6.001, 3.69, 18.362], [3.349, 3.084, 12.836], [6.334, 0.602, 7.216], [10.286, 8.425, 9.386], [10.372, 5.163, 11.922], [9.59, 5.368, 13.286], [8.491, 8.35, 13.09], [8.33, 4.993, 7.919], [7.31, 4.896, 9.183], [10.173, 1.852, 9.336], [4.829, 8.496, 10.026], [8.622, 10.004, 10.663], [0.159, 3.025, 10.347], [10.016, 8.405, 7.807], [2.273, 7.023, 7.037], [2.165, 5.665, 6.138], [5.565, 6.228, 11.266], [5.89, 4.426, 8.503], [10.462, 2.546, 6.216], [2.137, 4.033, 8.208], [7.879, 7.685, 5.993], [3.415, 4.576, 12.113], [8.198, 4.75, 6.302], [9.816, 9.944, 7.306], [5.176, 10.099, 6.664], [4.969, 8.501, 6.886], [7.59, 0.715, 6.198], [3.523, 4.622, 15.944], [6.706, 6.106, 10.118], [8.616, 7.689, 7.431], [2.928, 5.699, 13.146], [10.02, 4.506, 10.471], [7.425, 7.19, 13.337], [2.608, 6.528, 8.562], [8.419, 4.357, 10.269], [9.007, 10.452, 5.981], [4.32, 7.114, 10.693], [2.595, 4.707, 10.71], [7.626, 0.551, 9.972], [4.132, 9.878, 10.619], [3.49, 7.952, 6.442], [3.381, 2.182, 14.186], [6.015, 7.05, 12.597], [8.546, 1.797, 9.505], [6.438, 0.928, 11.048], [8.546, 9.016, 5.23], [8.608, 8.948, 16.3], [6.987, 0.029, 8.581], [0.841, 7.789, 7.086], [8.214, 6.169, 5.459], [1.482, 3.083, 5.855], [2.496, 0.804, 14.03], [5.526, 10.157, 11.516], [6.249, 7.796, 6.148], [5.566, 3.624, 7.104], [1.975, 5.211, 9.302], [6.253, 8.87, 10.773], [0.37, 0.481, 9.831], [2.477, 4.132, 6.623], [10.492, 2.224, 7.798], [4.984, 4.789, 11.717], [5.285, 9.998, 13.096], [0.324, 9.161, 11.837], [1.62, 8.264, 13.912], [5.664, 2.043, 7.416], [4.088, 3.887, 6.476], [4.992, 8.235, 8.475], [10.188, 9.635, 10.466], [6.736, 4.058, 6.055], [0.367, 5.46, 9.469], [9.41, 3.754, 5.872], [4.253, 0.347, 21.609], [9.591, 0.196, 19.537], [2.841, 5.604, 22.094], [3.436, 4.495, 17.596], [5.802, 7.061, 17.451], [9.461, 2.105, 23.574], [9.463, 9.101, 23.575], [3.046, 5.606, 19.946], [1.726, 0.354, 21.809], [6.977, 3.856, 21.809], [1.404, 9.105, 23.621], [7.117, 5.445, 18.332], [10.757, 0.354, 23.201], [2.49, 9.603, 16.078], [4.246, 7.793, 14.887], [2.842, 9.104, 22.094], [8.652, 3.752, 18.15], [9.462, 5.606, 23.576], [2.765, 0.476, 18.164], [9.986, 3.932, 19.605], [8.246, 7.246, 18.097], [8.308, 9.059, 19.971], [8.371, 5.528, 19.981], [3.05, 9.064, 19.909], [4.36, 7.346, 19.407], [7.257, 2.094, 18.16], [9.505, 7.348, 21.617], [4.212, 9.102, 23.567], [9.505, 0.349, 21.618], [1.403, 2.105, 23.622], [1.817, 9.092, 17.996], [5.51, 9.033, 19.27], [1.559, 5.772, 17.768], [6.978, 0.356, 21.809], [4.252, 3.851, 21.611], [1.724, 3.854, 21.806], [5.505, 7.354, 23.196], [10.864, 5.803, 19.531], [8.093, 9.105, 22.102], [2.84, 2.105, 22.094], [5.661, 1.057, 18.502], [6.651, 2.104, 23.622], [4.959, 5.126, 15.492], [8.226, 1.973, 19.975], [10.773, 1.902, 19.503], [5.504, 0.353, 23.194], [10.757, 3.853, 23.2], [1.376, 1.905, 17.81], [3.39, 2.238, 19.928], [1.726, 7.353, 21.808], [6.978, 7.356, 21.811], [4.277, 4.063, 19.448], [5.505, 3.854, 23.195], [6.652, 5.604, 23.623], [10.896, 9.107, 19.673], [6.956, 8.965, 17.825], [5.888, 9.677, 16.344], [8.092, 2.105, 22.101], [4.21, 2.102, 23.564], [4.212, 5.605, 23.566], [1.405, 5.603, 23.621], [10.757, 7.353, 23.2], [10.64, 2.138, 16.259], [9.709, 7.459, 19.518], [4.254, 7.35, 21.609], [5.582, 5.742, 19.686], [10.848, 7.615, 17.548], [9.502, 3.852, 21.618], [8.092, 5.605, 22.103], [6.651, 9.106, 23.622], [4.223, 0.311, 19.523], [10.398, 5.337, 16.629], [2.76, 6.966, 14.302], [5.506, 6.799, 15.649], [8.018, 1.995, 16.202], [9.262, 3.709, 16.02], [4.567, 10.019, 14.945], [1.614, 9.903, 14.576], [9.318, 0.321, 16.108], [2.924, 7.377, 17.986], [10.258, 8.47, 13.313], [8.05, 5.709, 13.024], [10.352, 9.985, 14.555], [4.728, 1.54, 14.821], [9.129, 6.95, 16.101], [9.677, 4.027, 14.16], [8.194, 0.215, 18.015], [10.73, 0.067, 17.63], [7.878, 5.305, 16.352], [1.129, 3.818, 18.322], [2.889, 3.205, 15.42], [2.416, 5.845, 15.756], [10.103, 6.688, 14.194], [7.084, 7.229, 14.955]]}, "run_times": ["melt and quench of 2 cells with the learned potential PET-MAD, 64 runs (166 atoms): 2,160 to 4,729 s each on 4 vCPUs (Intel Xeon).", "r²SCAN relaxation, 128 runs (166 atoms): 83 to 837 s each on 16 vCPUs (AMD EPYC, Intel Xeon).", "HSE06 single point, 4 runs (166 atoms): 379 to 714 s each on 16 vCPUs (AMD EPYC, Intel Xeon)."]}